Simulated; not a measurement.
{"formula": "Ag3PSe4", "space_group": "Pmn2_1", "property": "relaxed structure and formation energy", "method": {"name": "r²SCAN", "program": "dft", "known_error": "On compounds other than oxides and halides in our tests, it missed measured formation enthalpies by 0.06 eV per atom and volumes by 1.6% on average. Its competing phases and elements may have used one too. Put on one zero, their energies agreed within 0.13 meV per atom in nine of ten, but about one magnetic run in fifty ended in another state."}, "notes": ["The hull is built from a list of measured and predicted phases of these elements, in the same method. Most of those were relaxed by a learned potential and then loosely by DFT, which in a few left the potential's cell as it was.", "In our tests the cohesive energies of 22 transition metals missed by 0.4 eV per atom on average, and a compound carries its elements' errors in proportion.", "A label such as Ag1 counts that element's sites, in the structure's order.", "The formation energy is relative to fcc Ag, black P (measured enthalpies usually start from red P or else from white P, which lies higher) and trigonal Se.", "Our list of phases has no other structure of this formula, so none was compared.", "r²SCAN puts Cu's and Ag's filled d levels too high, so such a compound's gap is typically 0.6 to 1.1 eV too narrow, and can close."], "caution": "Some of these results are doubtful; see the notes after them.", "values": {"formation_energy_eV_per_atom": -0.161, "energy_above_hull_meV_per_atom": 2, "cohesive_energy_eV_per_atom": 2.92, "band_gap_eV": 0.84, "gap_is_direct": false, "least_direct_gap_eV": 0.97, "density_g_per_cm3": 5.71, "volume_Å3_per_atom": 24.38, "magnetic_order": "none", "dimensions_of_bonding": 3, "is_polar": true, "nearest_neighbours_Å": {"P–Se": 2.23, "Ag–Se": 2.6}, "neighbours": {"Ag1": "4 Se (1 at 2.63, 2 at 2.64 and 1 at 2.96 Å) and 2 Ag at 3.12 Å [AgSe₄, with angles of 87, 98, 112 and 123°]", "Ag2": "4 Se at 2.60 to 2.77 Å and 2 Ag at 3.12 and 3.25 Å [AgSe₄, with angles of 92 to 138°]", "P": "4 Se (2 at 2.23 and 2 at 2.24 Å)", "Se1": "1 P at 2.23 Å and 3 Ag (2 at 2.60 and 1 at 2.96 Å)", "Se2": "1 P at 2.23 Å and 3 Ag (1 at 2.63 and 2 at 2.77 Å)", "Se3": "1 P at 2.24 Å and 3 Ag (1 at 2.63, 1 at 2.64 and 1 at 2.76 Å)"}, "lowest_mixture_of_other_formulas": [{"formula": "Ag2PSe3", "space_group": "P2_12_12_1", "share_of_atoms": 0.643, "formation_energy_eV_per_atom": -0.174, "structure_is_from": "the Materials Project"}, {"formula": "Ag7PSe6", "space_group": "P2_13", "share_of_atoms": 0.25, "formation_energy_eV_per_atom": -0.167, "structure_is_from": "the Materials Project"}, {"formula": "AgSe2", "space_group": "Pnnm", "share_of_atoms": 0.107, "formation_energy_eV_per_atom": -0.088, "structure_is_by_analogy": true}], "energy_above_that_mixture_meV_per_atom": 2}, "structure": {"cell": {"a": 7.959, "b": 7.343, "c": 6.674}, "sites": [["Ag", "2a", 0, 0.1622, 0], ["Ag", "4b", 0.2045, 0.2793, 0.3778], ["P", "2a", 0, 0.7984, 0.4077], ["Se", "2a", 0, 0.0645, 0.5694], ["Se", "2a", 0, 0.8105, 0.0744], ["Se", "4b", 0.2252, 0.6372, 0.5032]], "relaxed_in": "r²SCAN", "before_relaxation": {"source": "a calculated one from the Materials Project", "space_group": "Pmn2_1", "cell": {"a": 8.054, "b": 7.205, "c": 6.839}, "sites": [["Ag", "2a", 0, 0.1447, 0], ["Ag", "4b", 0.2276, 0.3001, 0.4428], ["P", "2a", 0, 0.8101, 0.4685], ["Se", "2a", 0, 0.0916, 0.6027], ["Se", "2a", 0, 0.8048, 0.1436], ["Se", "4b", 0.2263, 0.6558, 0.5685]]}}, "notes_on_the_results": {"notes": ["DFT reaches this structure both by itself and after a learned potential has taken the relaxation's first steps. No distortion of lower symmetry was looked for, except any that an order of spins or orbitals brings, so the crystal may be unstable against one.", "The crystal's relaxation moved far from the starting structure.", "Through its 4 Se, each Ag shares corners with 8 Ag (Ag–Se–Ag 73 to 125°) and 4 P. Through its 4 Se, P shares corners with 12 Ag.", "The relaxed crystal is itself among the listed phases, one from the Materials Project, and the Materials Project or the COD lists a sample in its space group.", "No moments survive from a start with parallel spins.", "The band gap is indirect, from a point near k = (0, 0, 0.37) to Γ. The least direct gap lies at Γ. Here k is in the reciprocal axes of the conventional cell."]}, "run_times": {"relaxation_and_ground_state": ["r²SCAN single point, 6 runs (16 atoms): from 35 s to 2.5 min (both of those: 128 k-points) on 4 vCPUs (Intel Xeon), summing to 8.0 min.", "r²SCAN relaxation, 3 runs (16 atoms): from 9 s (36 k-points, 2 steps) to 28 s (48 k-points, 9 steps) on 16 vCPUs (Intel Xeon), summing to 58 s.", "r²SCAN single point with band energies, 2 runs (16 atoms, 72 k-points): 12 s (bands at 11 k-points) and 58 s (bands at 94 k-points) on 16 vCPUs (Intel Xeon).", "Together these used 66 vCPU-minutes."]}}